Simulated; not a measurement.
{"material": "AgMg(110) on TiSi(001) (FeB structure)", "family": "metal films on silicides and a germanide", "design": {"metal": "AgMg(110)", "substrate": "TiSi(001)"}, "interface": "AgMg(110) on TiSi(001) (FeB structure)", "metal_structure": "caesium chloride", "model": "A clean film on a clean face, at 0 K. It is strained to a common cell with at least six of its atoms to a layer, and never to a smaller one or a multiple of that, even where the two lattices match, so it usually meets the face at many different sites. The work of adhesion is the work to part them, or twice the metal's surface energy if that is less. The contact angle follows from it by the Young–Dupré equation.", "method": "r²SCAN+rVV10 with PAW at 450 eV, in the DFT code. The learned potential PET-MAD searched for the face's reconstruction and the film's placing, and DFT relaxed the lowest that it found, with the ceramic's lower half held and the film's outer layers rigid. There is no dipole correction. Each material's crystal and surface energy, and an insulator's band edges, were calculated once beforehand, and aren't among this design's timed runs.", "check_against_measurements": {"summary": "No measurement of wetting was found for these crystals, so the values are unchecked. On insulating oxides and halides, the same method's changes were 0.73 J/m² off, against 0.84 for predicting none.", "properties": {}}, "warnings": ["The film is perfectly ordered, and none of its elements is let gather at a face. Its contact angle is only formal."], "work_of_adhesion_J_per_m2": 1.84, "work_to_part_J_per_m2": 1.84, "work_to_part_before_sides_relax_J_per_m2": 2.13, "work_to_part_by_PET_MAD_J_per_m2": 1.65, "given_back_as_sides_relax_J_per_m2": {"film": 0.21, "ceramic": 0.08}, "contact_angle_degrees": 47, "metal_surface_energy_J_per_m2": 1.09, "ceramic_surface_energy_mean_of_both_faces_J_per_m2": 2.23, "first_layer_above_highest_ceramic_atom_angstrom": 2.09, "first_layer_to_nearest_ceramic_atom": {"Ag–Ti": {"least_angstrom": 2.74, "mean_angstrom": 3.01, "film_atoms": 6, "film_atoms_near_the_least": 3, "near_means_within_angstrom": 0.35}, "Ag–Si": {"least_angstrom": 2.48, "mean_angstrom": 3.01, "film_atoms": 6, "film_atoms_near_the_least": 3, "near_means_within_angstrom": 0.35}, "Mg–Ti": {"least_angstrom": 2.75, "mean_angstrom": 3.06, "film_atoms": 6, "film_atoms_near_the_least": 3, "near_means_within_angstrom": 0.35}, "Mg–Si": {"least_angstrom": 2.68, "mean_angstrom": 2.9, "film_atoms": 6, "film_atoms_near_the_least": 4, "near_means_within_angstrom": 0.35}}, "in_the_top_angstrom_of_a_cell_of_the_bare_face": "2 Si and 1 Ti", "area_angstrom2": 94.2, "film_principal_strains": [0.0403, -0.0129], "angle_as_laid_between_film_shortest_in_plane_bond_and_face_shortest_repeat_degrees": 33.9, "k_mesh": [4, 2, 1], "crystals": ["TiSi is indexed in Pnma, with a = 6.490 Å, b = 3.627 Å, c = 4.982 Å, as DFT relaxed it. It started from the Materials Project's entry mp-7092, which PET-MAD relaxed first.", "AgMg is indexed in Pm-3m, with a = 3.288 Å, as DFT relaxed it. It started from the Crystallography Open Database's entry 1509456, which PET-MAD relaxed first."], "structure_relaxed_by_PET_MAD": {"cell_angstrom": [[-6.49, 0.0, 0.0], [0.0, -14.51, 0.0], [0.0, 0.0, 28.805]], "elements": ["Ti", "Ti", "Ti", "Ti", "Si", "Si", "Si", "Si", "Si", "Si", "Si", "Si", "Ti", "Ti", "Ti", "Ti", "Ti", "Ti", "Ti", "Ti", "Si", "Si", "Si", "Si", "Si", "Si", "Si", "Si", "Ti", "Ti", "Ti", "Ti", "Ti", "Ti", "Ti", "Ti", "Si", "Si", "Si", "Si", "Si", "Si", "Si", "Si", "Ti", "Ti", "Ti", "Ti", "Ti", "Ti", "Ti", "Ti", "Si", "Si", "Si", "Si", "Si", "Si", "Si", "Si", "Ti", "Ti", "Ti", "Ti", "Mg", "Mg", "Mg", "Mg", "Mg", "Mg", "Ag", "Ag", "Ag", "Ag", "Ag", "Ag", "Mg", "Mg", "Mg", "Mg", "Mg", "Mg", "Ag", "Ag", "Ag", "Ag", "Ag", "Ag", "Mg", "Mg", "Mg", "Mg", "Mg", "Mg", "Ag", "Ag", "Ag", "Ag", "Ag", "Ag", "Mg", "Mg", "Mg", "Mg", "Mg", "Mg", "Ag", "Ag", "Ag", "Ag", "Ag", "Ag"], "positions_angstrom": [[-5.133, -9.974, 5.613], [-5.133, -6.347, 5.613], [-5.133, -2.719, 5.613], [-5.133, -13.601, 5.613], [-3.449, -8.161, 5.5], [-3.449, -4.533, 5.5], [-3.449, -0.906, 5.5], [-3.449, -11.788, 5.5], [-0.272, -8.161, 6.439], [-0.272, -4.533, 6.439], [-0.272, -0.906, 6.439], [-0.272, -11.788, 6.439], [-2.139, -9.974, 6.701], [-2.139, -6.347, 6.701], [-2.139, -2.72, 6.701], [-2.139, -13.602, 6.701], [-4.405, -8.161, 7.97], [-4.405, -4.534, 7.97], [-4.405, -0.906, 7.97], [-4.405, -11.789, 7.97], [-6.224, -9.975, 8.013], [-6.224, -6.348, 8.013], [-6.224, -2.72, 8.013], [-6.224, -13.602, 8.013], [-2.959, -9.975, 9.078], [-2.959, -6.348, 9.078], [-2.959, -2.72, 9.078], [-2.959, -13.603, 9.078], [-1.141, -8.162, 9.159], [-1.141, -4.534, 9.159], [-1.141, -0.907, 9.159], [-1.141, -11.789, 9.159], [-5.328, -9.981, 10.436], [-5.348, -6.346, 10.468], [-5.348, -2.725, 10.468], [-5.328, -13.599, 10.436], [-3.526, -8.164, 10.528], [-3.528, -4.534, 10.551], [-3.527, -0.906, 10.528], [-3.506, -11.79, 10.492], [-0.262, -8.19, 11.588], [-0.292, -4.535, 11.617], [-0.261, -0.879, 11.588], [-0.256, -11.79, 11.567], [-2.084, -9.984, 11.672], [-2.094, -6.368, 11.684], [-2.095, -2.704, 11.683], [-2.085, -13.598, 11.673], [-4.358, -8.192, 12.952], [-4.402, -4.537, 12.991], [-4.357, -0.883, 12.952], [-4.374, -11.791, 12.83], [-6.122, -9.983, 13.167], [-6.206, -6.377, 13.095], [-6.208, -2.697, 13.093], [-6.12, -13.6, 13.168], [-3.041, -10.094, 14.133], [-3.036, -6.362, 14.141], [-3.034, -2.712, 14.142], [-3.043, -13.488, 14.135], [-1.283, -8.225, 14.006], [-1.228, -4.54, 14.131], [-1.283, -0.852, 14.006], [-1.154, -11.794, 13.962], [-8.324, -16.825, 16.503], [-8.64, -11.793, 16.525], [-8.328, -21.271, 16.503], [-5.357, -16.671, 15.791], [-5.156, -11.795, 15.868], [-5.358, -21.43, 15.789], [-6.608, -19.05, 16.654], [-6.855, -14.06, 16.292], [-6.859, -9.529, 16.292], [-10.161, -19.048, 16.134], [-10.033, -14.531, 16.353], [-10.031, -9.06, 16.353], [-8.449, -19.058, 18.696], [-8.407, -14.25, 18.667], [-8.408, -9.36, 18.667], [-5.026, -19.065, 18.74], [-5.19, -14.213, 18.602], [-5.187, -9.405, 18.602], [-6.675, -16.706, 18.665], [-6.718, -11.806, 18.498], [-6.674, -21.422, 18.659], [-10.143, -16.596, 18.538], [-10.152, -11.814, 18.685], [-10.138, -21.53, 18.545], [-8.402, -16.634, 20.98], [-8.402, -11.797, 20.98], [-8.402, -21.47, 20.98], [-5.157, -16.634, 20.98], [-5.157, -11.797, 20.98], [-5.157, -21.47, 20.98], [-6.78, -19.052, 20.98], [-6.78, -14.215, 20.98], [-6.78, -9.379, 20.98], [-10.025, -19.052, 20.98], [-10.025, -14.215, 20.98], [-10.025, -9.379, 20.98], [-8.402, -19.052, 23.305], [-8.402, -14.215, 23.305], [-8.402, -9.379, 23.305], [-5.157, -19.052, 23.305], [-5.157, -14.215, 23.305], [-5.157, -9.379, 23.305], [-6.78, -16.634, 23.305], [-6.78, -11.797, 23.305], [-6.78, -21.47, 23.305], [-10.025, -16.634, 23.305], [-10.025, -11.797, 23.305], [-10.025, -21.47, 23.305]]}, "structure_relaxed_by_DFT": {"cell_angstrom": [[-6.49, 0.0, 0.0], [0.0, -14.51, 0.0], [0.0, 0.0, 28.805]], "elements": ["Ti", "Ti", "Ti", "Ti", "Si", "Si", "Si", "Si", "Si", "Si", "Si", "Si", "Ti", "Ti", "Ti", "Ti", "Ti", "Ti", "Ti", "Ti", "Si", "Si", "Si", "Si", "Si", "Si", "Si", "Si", "Ti", "Ti", "Ti", "Ti", "Ti", "Ti", "Ti", "Ti", "Si", "Si", "Si", "Si", "Si", "Si", "Si", "Si", "Ti", "Ti", "Ti", "Ti", "Ti", "Ti", "Ti", "Ti", "Si", "Si", "Si", "Si", "Si", "Si", "Si", "Si", "Ti", "Ti", "Ti", "Ti", "Mg", "Mg", "Mg", "Mg", "Mg", "Mg", "Ag", "Ag", "Ag", "Ag", "Ag", "Ag", "Mg", "Mg", "Mg", "Mg", "Mg", "Mg", "Ag", "Ag", "Ag", "Ag", "Ag", "Ag", "Mg", "Mg", "Mg", "Mg", "Mg", "Mg", "Ag", "Ag", "Ag", "Ag", "Ag", "Ag", "Mg", "Mg", "Mg", "Mg", "Mg", "Mg", "Ag", "Ag", "Ag", "Ag", "Ag", "Ag"], "positions_angstrom": [[-5.133, -9.974, 5.613], [-5.133, -6.347, 5.613], [-5.133, -2.719, 5.613], [-5.133, -13.601, 5.613], [-3.449, -8.161, 5.5], [-3.449, -4.533, 5.5], [-3.449, -0.906, 5.5], [-3.449, -11.788, 5.5], [-0.272, -8.161, 6.439], [-0.272, -4.533, 6.439], [-0.272, -0.906, 6.439], [-0.272, -11.788, 6.439], [-2.139, -9.974, 6.701], [-2.139, -6.347, 6.701], [-2.139, -2.72, 6.701], [-2.139, -13.602, 6.701], [-4.405, -8.161, 7.97], [-4.405, -4.534, 7.97], [-4.405, -0.906, 7.97], [-4.405, -11.789, 7.97], [-6.224, -9.975, 8.013], [-6.224, -6.348, 8.013], [-6.224, -2.72, 8.013], [-6.224, -13.602, 8.013], [-2.959, -9.975, 9.078], [-2.959, -6.348, 9.078], [-2.959, -2.72, 9.078], [-2.959, -13.603, 9.078], [-1.141, -8.162, 9.159], [-1.141, -4.534, 9.159], [-1.141, -0.907, 9.159], [-1.141, -11.789, 9.159], [-5.336, -9.974, 10.451], [-5.354, -6.344, 10.476], [-5.353, -2.724, 10.476], [-5.336, -13.604, 10.451], [-3.521, -8.161, 10.532], [-3.529, -4.534, 10.547], [-3.521, -0.907, 10.533], [-3.506, -11.789, 10.495], [-0.269, -8.18, 11.59], [-0.295, -4.534, 11.608], [-0.269, -0.888, 11.59], [-0.256, -11.789, 11.567], [-2.087, -9.982, 11.662], [-2.11, -6.357, 11.682], [-2.111, -2.711, 11.683], [-2.087, -13.595, 11.662], [-4.366, -8.183, 12.929], [-4.4, -4.535, 12.955], [-4.366, -0.885, 12.93], [-4.38, -11.79, 12.817], [-6.146, -9.975, 13.196], [-6.236, -6.366, 13.114], [-6.236, -2.703, 13.113], [-6.148, -13.604, 13.196], [-3.078, -10.091, 14.118], [-3.064, -6.362, 14.142], [-3.064, -2.707, 14.143], [-3.077, -13.488, 14.12], [-1.323, -8.211, 13.996], [-1.274, -4.534, 14.118], [-1.323, -0.86, 13.997], [-1.194, -11.789, 13.942], [-8.352, -16.824, 16.503], [-8.678, -11.798, 16.51], [-8.354, -21.273, 16.503], [-5.37, -16.637, 15.788], [-5.188, -11.794, 15.852], [-5.367, -21.462, 15.791], [-6.602, -19.049, 16.6], [-6.883, -14.079, 16.276], [-6.887, -9.511, 16.275], [-10.184, -19.047, 16.066], [-10.038, -14.532, 16.323], [-10.036, -9.06, 16.326], [-8.453, -19.053, 18.648], [-8.422, -14.252, 18.644], [-8.422, -9.351, 18.646], [-5.021, -19.058, 18.693], [-5.188, -14.187, 18.565], [-5.188, -9.415, 18.564], [-6.668, -16.694, 18.637], [-6.744, -11.8, 18.453], [-6.669, -21.42, 18.634], [-10.151, -16.584, 18.542], [-10.144, -11.802, 18.684], [-10.148, -21.529, 18.545], [-8.408, -16.635, 20.947], [-8.408, -11.799, 20.947], [-8.408, -21.472, 20.947], [-5.163, -16.635, 20.947], [-5.163, -11.799, 20.947], [-5.163, -21.472, 20.947], [-6.786, -19.054, 20.947], [-6.786, -14.217, 20.947], [-6.786, -9.381, 20.947], [-10.031, -19.054, 20.947], [-10.031, -14.217, 20.947], [-10.031, -9.381, 20.947], [-8.408, -19.054, 23.271], [-8.408, -14.217, 23.271], [-8.408, -9.381, 23.271], [-5.163, -19.054, 23.271], [-5.163, -14.217, 23.271], [-5.163, -9.381, 23.271], [-6.786, -16.635, 23.271], [-6.786, -11.799, 23.271], [-6.786, -21.472, 23.271], [-10.031, -16.635, 23.271], [-10.031, -11.799, 23.271], [-10.031, -21.472, 23.271]]}, "run_times": ["search of a film's placings with PET-MAD (112 atoms): 51 s on 16 vCPUs (Intel Xeon).", "r²SCAN+rVV10 relaxation of a slab, 5 runs (48 to 112 atoms): 56 to 264 s each on 16 vCPUs (AMD EPYC, Intel Xeon)."]}